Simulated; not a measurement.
{"property": "formation energy and charge levels of a defect in a 2D semiconductor or insulator", "host": "monolayer InSe (GaSe type)", "formula": "InSe", "defect": "C on a site of Se beside C on a site of Se in the same plane of atoms", "symbol": "C_Se–C_Se", "series": ["Atoms on a site of Se, beside another of the same in the same plane of atoms, in monolayer InSe, with what is put in changing", "Monolayers with C on the site of an anion beside C on the site of an anion in the same plane of atoms, with the host changing"], "method": "Plane-wave PAW DFT in our DFT code, on a free-standing monolayer that repeats only in its plane, with no symmetry and no vibrations. r²SCAN+rVV10 made 70 rough relaxations in a cell of 36 sites at one k-point, from different sites, remade bonds, random moves and net spins, and from the lowest neutral shapes among 120 relaxations in a learned potential. The search had no starts from the learned potential PET-MAD. In 3,051 other cases its starts gave a neutral form over 0.1 eV (4% of a typical gap) below the other first starts' in 1.0%, and such a form of another defect in 2.4%. That test covered only neutral states. r²SCAN+rVV10 relaxed the lowest few at each charge in the main cell of 144 sites at Γ, and HSE06, which has no dispersion here, relaxed the lowest few of those, and each charge's shape at the next. r²SCAN+rVV10 also tried HSE06's lowest. rev-vdW-DF2 relaxed only r²SCAN+rVV10's lowest, or failing that HSE06's. Each of these three functionals has its own lattice, which is held. Forces were brought under 0.025 eV/Å. The charges from −2 to +2 were tried. The screened hybrid is a single point on HSE06's structure. It is r²SCAN with a share of exact exchange that follows the sheet's calculated screening, from 14% at short range to 100% at long range. Spin–orbit coupling is only in the values that name it, which are single points with any moment along the normal. Each listed charge's lowest state in the main cell was tested by our DFT code's search for lower electronic states. A charged cell is corrected to a lone defect by our own form of the dielectric-slab correction (after Komsa and others, Phys. Rev. X 4, 031044), with r²SCAN+rVV10's static polarisabilities and the far atoms' potentials.", "lab_check_and_known_error": "This kind missed its lab check for levels, sites and ionisation energies, and passed it for the type of doping. The levels were measured by tunnelling in Mo and W dichalcogenides on substrates, while these sheets are free, and are themselves uncertain by 0.1 to 0.35 eV. With spin–orbit shifts added, HSE06's one-electron levels missed 21 measured depths by 0.30 eV on average (14% of the gap, against a mark of 10%), mostly by being shallower, and ordered 87% of clearly different pairs rightly. Its charge transition levels missed 12 by 0.29 eV (15%), the screened hybrid's by 0.27 (14%), and both ordered only 55% rightly. HSE06 had the measured type of doping in 24 of 26 cases, and the site, shape or spin in 10 of 14, some of them measured on thicker crystals, and two hosts' ionisation energies missed by 3% on average. Before doubtful measurements were set aside those were 25 of 29, 10 of 15 and, for three hosts, 6%. No formation energy was checked against a measurement. In r²SCAN+rVV10, and mostly in Mo and W dichalcogenides, a cell about twice as large moved formation energies and levels by 0.02 eV on average (under 1% of the mean energy or gap), though a shallow carrier's can move by 0.2. In that functional VASP repeated 49 formation energies to 0.02 eV on average (0.7% of their mean size), and 99 levels to under 0.01 eV (0.3% of the gap). In 59 cases from across this kind, a search with three times the starts found an HSE06 state that was over 0.1 eV lower (4% of a typical gap) at 10 of 195 charges, by up to 0.85 eV, though at none in a Mo or W dichalcogenide.", "definitions": "A defect counts as named while its guests stay near their sites and no other atom leaves its own by most of a bond. Other defects of the same atoms, such as swaps, weren't searched in full. Charge transition levels are thermodynamic, between the lowest shapes and spins found at each charge, and include the weakly screened energy of charging a sheet in vacuum. Of the band gaps, only the screened hybrid's and G₀W₀'s have that energy too, so a level just beyond another method's edge (a negative depth) can be inside a free sheet's gap. The screened hybrid's depths can be a few tenths of an eV too large, as its gap is mostly wider than G₀W₀'s and lacks spin–orbit coupling. A substrate or a dielectric would narrow the gap, and make donors and acceptors shallower. A carrier spreads over the cell if its mean weight on the outer half of the atoms is over 60% of that on all. A charge that is only such a carrier isn't counted, and a method that doesn't hold a charge has no value for its levels. A defect that is positive at mid-gap acts as a donor, and one that is negative as an acceptor, while a neutral one may still be a deep trap. There two charges are given where a level lies within 0.1 eV, and a neutral defect's spread carrier counts as given up. The screening length is 2π times the in-plane polarisability. One-electron levels are Kohn–Sham eigenvalues above that method's valence band, aligned by the far atoms with no charge correction. They're among the ten bands on either side of the last filled one, less those that spread over the cell. Without spin or spin–orbit coupling each holds two electrons. HSE06's solid reservoirs have r²SCAN+rVV10's cells, which are scaled to its own minimum unless they hold layers, chains or molecules. In a limit that is rich in one of the host's elements, the monolayer sets the other's, and no further compound is considered. A method in which the monolayer is unstable against its elements has no such limits. Heights count from the bent sheet, and nearest atoms are in Å from the defect's middle, with z along the normal. Moments are Hirshfeld's. A small v is a vacancy.", "notes": ["C_Se–C_Se(-1) is counted, in r²SCAN+rVV10 and the runs that start from it, with another shape. There: One C lies 2.32 Å from the sheet's middle plane, with 1 C at 1.26 Å and 2 In at 2.25 and 2.43 Å. One C lies 2.46 Å from the sheet's middle plane, with 1 C at 1.26 Å and 2 In at 2.21 and 2.36 Å. A site of Se is empty, and around it In–In is 3.51, 4.28 and 4.70 Å, against 4.01 Å in the perfect sheet. A site of Se is empty, and around it In–In is 2.87, 3.86 and 4.20 Å, against 4.01 Å in the perfect sheet. The two sites are 4.01 Å apart, in one plane of atoms. Of the host's atoms, these have drawn together: In–In from 4.01 to 2.87 Å. The C and the other C are 1.26 Å apart.", "At the charge -1 the atoms ended as another defect than HSE06's, or didn't settle, in rev-vdW-DF2, so those values are left out.", "At the charge -2 the atoms ended in HSE06 as another defect than when neutral, or didn't settle, so the levels and the stable charges leave it out.", "In HSE06 the charge +2 is stable over less than 0.15 eV, which is within the method's error."], "host_values": {"lattice_constants_Å": {"HSE06": [4.039], "r²SCAN+rVV10": [4.007], "rev-vdW-DF2": [4.049]}, "bonds_in_HSE06_Å": {"In–Se": [2.65], "In–In": [2.8]}, "band_gap_eV": {"HSE06": 2.27, "screened hybrid": 3.18, "r²SCAN+rVV10": 2.07, "rev-vdW-DF2": 1.46, "r²SCAN+rVV10 with spin–orbit coupling": 2.05, "G₀W₀ from r²SCAN, on HSE06's structure": 3.02}, "valence_band_from_the_vacuum_eV": {"HSE06": -6.43, "screened hybrid": -6.95, "r²SCAN+rVV10": -6.27, "rev-vdW-DF2": -6.16, "r²SCAN+rVV10 with spin–orbit coupling": -6.24}, "static_screening_length_in_r²SCAN+rVV10_Å": 40.1, "carriers_trapped_by_the_perfect_sheet": {"about": "In the same cells and methods, the sheet with no defect was searched for a pair of holes or of electrons that traps itself, from joined atoms and broken bonds, and in HSE06 for a single carrier, from a few distortions. A positive depth means that they are lower trapped than in the band, and a negative one that the state is metastable. No barrier to trapping was calculated, and none of this was checked against a measurement.", "states": [{"carriers": "a hole", "structure_in_HSE06": "No bond is made or broken. The largest moment is 0.09 μB, on Se.", "transition": "(+1/0)", "above_the_valence_band_eV": {"HSE06": -0.24, "screened hybrid": 0.2}}, {"carriers": "two holes", "structure_in_HSE06": "One In lies 1.09 Å outwards from a site of In, with 3 Se at 2.52 Å. One In lies 1.09 Å outwards from a site of In, with 3 Se at 2.52 Å. Those two sites are 2.80 Å apart, one above the other.", "transition": "(+2/0)", "above_the_valence_band_eV": {"HSE06": -0.41, "screened hybrid": -0.05, "r²SCAN+rVV10": -0.74}}]}, "formation_energy_eV_per_formula_unit": {"HSE06": -1.29, "r²SCAN+rVV10": -1.2, "rev-vdW-DF2": -0.89}}, "formation_energy_when_neutral_eV": {"from graphite and solid Se (P3_121)": {"HSE06": 8.24, "r²SCAN+rVV10": 8.14, "rev-vdW-DF2": 7.44}, "on the two limits": "They are lower bounds, since a guest's own compounds with the host's elements may form first, which can raise them by several eV.", "In-rich, with C from graphite": {"HSE06": 5.66, "r²SCAN+rVV10": 5.74, "rev-vdW-DF2": 5.66}, "Se-rich, with C from graphite": {"HSE06": 8.24, "r²SCAN+rVV10": 8.14, "rev-vdW-DF2": 7.44}}, "energy_to_part_it_into_its_two_neutral_defects_eV": {"HSE06": 2.01, "r²SCAN+rVV10": 1.76, "rev-vdW-DF2": 1.86}, "charge_with_the_Fermi_level_at_mid_gap": {"HSE06": "0", "screened hybrid": "0", "r²SCAN+rVV10": "0"}, "charges_stable_within_the_gap": {"HSE06": [2, 1, 0, -1], "screened hybrid": [2, 1, 0, -1]}, "charge_transition_levels": [{"transition": "(+2/+1)", "caution": "Some of these results are doubtful; see the notes after them.", "from_the_vacuum_eV": {"HSE06": -6.31, "screened hybrid": -6.45, "r²SCAN+rVV10": -6.45, "rev-vdW-DF2": -6.43, "r²SCAN+rVV10 with spin–orbit coupling": -6.44}, "above_the_valence_band_eV": {"HSE06": 0.12, "screened hybrid": 0.49, "r²SCAN+rVV10": -0.18, "rev-vdW-DF2": -0.28, "r²SCAN+rVV10 with spin–orbit coupling": -0.2}, "below_the_conduction_band_eV": {"HSE06": 2.14, "screened hybrid": 2.69, "r²SCAN+rVV10": 2.25, "rev-vdW-DF2": 1.74, "r²SCAN+rVV10 with spin–orbit coupling": 2.25}, "notes_on_the_results": {"caution": ["At the charge +2 the same atoms were 0.9 eV lower as another defect, in r²SCAN+rVV10's rough search, which isn't counted."]}}, {"transition": "(+1/0)", "from_the_vacuum_eV": {"HSE06": -5.74, "screened hybrid": -5.81, "r²SCAN+rVV10": -5.79, "rev-vdW-DF2": -5.84, "r²SCAN+rVV10 with spin–orbit coupling": -5.79}, "above_the_valence_band_eV": {"HSE06": 0.69, "screened hybrid": 1.13, "r²SCAN+rVV10": 0.48, "rev-vdW-DF2": 0.32, "r²SCAN+rVV10 with spin–orbit coupling": 0.45}, "below_the_conduction_band_eV": {"HSE06": 1.57, "screened hybrid": 2.05, "r²SCAN+rVV10": 1.59, "rev-vdW-DF2": 1.14, "r²SCAN+rVV10 with spin–orbit coupling": 1.6}}, {"transition": "(0/-1)", "caution": "Some of these results are doubtful; see the notes after them.", "from_the_vacuum_eV": {"HSE06": -4.39, "screened hybrid": -4.51, "r²SCAN+rVV10": -4.5, "r²SCAN+rVV10 with spin–orbit coupling": -4.49}, "above_the_valence_band_eV": {"HSE06": 2.05, "screened hybrid": 2.44, "r²SCAN+rVV10": 1.77, "r²SCAN+rVV10 with spin–orbit coupling": 1.75}, "below_the_conduction_band_eV": {"HSE06": 0.22, "screened hybrid": 0.74, "r²SCAN+rVV10": 0.3, "r²SCAN+rVV10 with spin–orbit coupling": 0.3}, "notes_on_the_results": {"caution": ["At the charge -1, r²SCAN+rVV10 has another shape or spin than HSE06, and rev-vdW-DF2 starts from that."]}}], "agreement_of_the_methods": "HSE06, r²SCAN+rVV10 and rev-vdW-DF2 agree on the sign of the formation energy from the elements, and span 0.80 eV, or 10% of the largest. HSE06, screened hybrid and r²SCAN+rVV10 agree on its charge at mid-gap. From the vacuum, the 4 functionals' (+2/+1) levels span 0.14 eV, or 6% of HSE06's gap. From the vacuum, the 4 functionals' (+1/0) levels span 0.10 eV, or 4% of HSE06's gap. From the vacuum, the 3 functionals' (0/-1) levels span 0.12 eV, or 5% of HSE06's gap.", "states": [{"charge": 2, "method": "HSE06", "net_spin_μB": 0, "structure": "One C lies 2.17 Å from the sheet's middle plane, with 1 C at 1.25 Å and 1 In at 2.24 Å. One C lies 2.11 Å from the sheet's middle plane, with 1 C at 1.25 Å and 2 In at 2.19 and 2.43 Å. A site of Se is empty, and around it In–In is 4.61, 4.68 and 4.73 Å, against 4.04 Å in the perfect sheet. A site of Se is empty, and around it In–In is 4.11, 4.23 and 4.61 Å, against 4.04 Å in the perfect sheet. The two sites are 4.03 Å apart, in one plane of atoms. The sheet bends by 0.2 Å across the cell. The C and the other C are 1.25 Å apart.", "Bader_charges_e": ["C -0.56", "C -0.56"], "one_electron_levels_in_the_gap_eV": {"HSE06": ["1.63: empty, 67% on In, 22% on Se, 11% on C", "2.03: empty, 62% on In, 33% on Se, 5% on C"], "r²SCAN+rVV10 with spin–orbit coupling": ["1.17 (×2): empty", "1.64 (×2): empty", "1.92 (×2): empty"]}, "charge_correction_eV": 2.67, "nearest_atoms": ["C 0.75 -0.23 2.09", "C -0.22 0.56 2.01", "In -1.72 -0.67 0.97", "In 2.87 -0.55 1.46", "In 0.94 2.59 1.38", "Se 3.06 1.78 2.69", "In -3.65 2.95 1.11", "In 0.75 -4.71 1.15", "Se 0.69 4.92 2.65", "Se -3.29 -1.88 2.61", "Se 4.72 -1.91 2.71", "Se -3.31 5.02 2.62", "Se -1.28 -5.37 2.60", "Se -5.28 1.56 2.57", "Se 2.73 -5.40 2.65", "In 2.86 -0.69 -1.34"]}, {"charge": 1, "method": "HSE06", "net_spin_μB": 1, "structure": "One C lies 2.20 Å from the sheet's middle plane, with 1 C at 1.25 Å and 1 In at 2.21 Å. One C lies 2.19 Å from the sheet's middle plane, with 1 C at 1.25 Å and 2 In at 2.21 and 2.33 Å. A site of Se is empty, and around it In–In is 4.64, 4.87 and 5.31 Å, against 4.04 Å in the perfect sheet. A site of Se is empty, and around it In–In is 3.09, 3.90 and 4.44 Å, against 4.04 Å in the perfect sheet. The two sites are 4.04 Å apart, in one plane of atoms. Of the host's atoms, these have drawn together: In–In from 4.04 to 3.09 Å. The C and the other C are 1.24 Å apart.", "largest_moments_μB": ["In 0.24", "In 0.21", "In 0.10", "In 0.06", "Se 0.06", "Se 0.05"], "Bader_charges_e": ["C -0.55", "C -0.56"], "one_electron_levels_in_the_gap_eV": {"HSE06": ["0.52: up, filled, 62% on In, 33% on Se, 5% on C", "2.11: up, empty, 60% on In, 33% on Se, 6% on C", "1.39: down, empty, 64% on In, 30% on Se, 6% on C", "2.13: down, empty, 59% on In, 36% on Se, 5% on C"], "r²SCAN+rVV10 with spin–orbit coupling": ["0.43: filled", "0.99: empty", "1.72: empty", "1.76: empty", "2.04: empty"]}, "charge_correction_eV": 0.67, "nearest_atoms": ["C 0.77 -0.29 2.19", "C -0.12 0.58 2.16", "In -1.98 -0.06 1.16", "In 2.85 -0.56 1.49", "In 0.90 2.56 1.45", "In -3.53 2.61 1.16", "In 0.69 -4.66 1.21", "Se 3.07 1.78 2.70", "Se -3.35 4.87 2.53", "Se 0.66 4.93 2.66", "Se -3.38 -1.76 2.62", "Se -1.35 -5.32 2.66", "Se 2.69 -5.39 2.68", "Se 4.71 -1.91 2.74", "In 2.79 -0.67 -1.30"]}, {"charge": 0, "method": "HSE06", "net_spin_μB": 0, "structure": "One C lies 2.17 Å from the sheet's middle plane, with 1 C at 1.26 Å and 2 In at 2.26 and 2.54 Å. One C lies 2.30 Å from the sheet's middle plane, with 1 C at 1.26 Å and 2 In at 2.22 and 2.35 Å. A site of Se is empty, and around it In–In is 4.50, 4.53 and 5.20 Å, against 4.04 Å in the perfect sheet. A site of Se is empty, and around it In–In is 2.89, 3.87 and 4.25 Å, against 4.04 Å in the perfect sheet. The two sites are 4.04 Å apart, in one plane of atoms. Of the host's atoms, these have drawn together: In–In from 4.04 to 2.89 Å. The C and the other C are 1.26 Å apart.", "Bader_charges_e": ["C -0.53", "C -0.63"], "one_electron_levels_in_the_gap_eV": {"HSE06": ["0.06: filled, 61% on Se, 36% on In", "0.70: filled, 60% on In, 34% on Se, 6% on C", "2.22: empty, 56% on In, 41% on Se"], "r²SCAN+rVV10 with spin–orbit coupling": ["0.05 (×2): filled", "0.64 (×2): filled", "1.86 (×2): empty"]}, "nearest_atoms": ["C 0.52 -0.44 2.17", "C 0.14 0.75 2.31", "In -1.84 -0.04 1.33", "In 0.90 2.68 1.51", "In 2.66 -0.56 1.46", "In -3.34 2.43 1.29", "In 0.67 -4.59 1.19", "Se 3.08 1.75 2.69", "Se -3.29 4.83 2.57", "Se 4.61 -1.89 2.69", "Se -3.37 -1.81 2.66", "Se -1.34 -5.34 2.65", "Se 0.69 5.02 2.71", "Se 2.66 -5.39 2.66", "In -1.46 -0.68 -1.38"]}, {"charge": -1, "method": "HSE06", "net_spin_μB": 1, "structure": "One C lies 2.32 Å from the sheet's middle plane, with 1 C at 1.25 Å and 1 In at 2.18 Å. One C lies 2.31 Å from the sheet's middle plane, with 1 C at 1.25 Å and 2 In at 2.22 and 2.30 Å. A site of Se is empty, and around it In–In is 3.92, 4.86 and 4.92 Å, against 4.04 Å in the perfect sheet. A site of Se is empty, and around it In–In is 2.84, 3.75 and 4.38 Å, against 4.04 Å in the perfect sheet. The two sites are 4.04 Å apart, in one plane of atoms. Of the host's atoms, these have drawn together: In–In from 4.04 to 2.84 Å. The C and the other C are 1.25 Å apart.", "largest_moments_μB": ["In 0.41", "In 0.14", "Se 0.07", "Se 0.06"], "Bader_charges_e": ["C -0.56", "C -0.56"], "one_electron_levels_in_the_gap_eV": {"HSE06": ["0.04: up, filled, 63% on Se, 35% on In", "0.07: up, filled, 61% on Se, 36% on In", "0.77: up, filled, 63% on In, 33% on Se", "1.21: up, filled, 62% on In, 33% on Se, 5% on C", "0.04: down, filled, 62% on Se, 35% on In", "0.09: down, filled, 61% on Se, 36% on In", "0.80: down, filled, 63% on In, 33% on Se", "2.12: down, empty, 55% on In, 40% on Se, 5% on C"], "r²SCAN+rVV10 with spin–orbit coupling": ["0.05 (×2): filled", "0.09 (×2): filled", "0.71 (×2): filled", "1.01: filled", "1.72: empty"]}, "charge_correction_eV": 0.66, "nearest_atoms": ["C 0.81 -0.30 2.40", "C -0.08 0.58 2.38", "In -2.01 0.12 1.40", "In 2.78 -0.67 1.54", "In 0.87 2.51 1.55", "In 0.70 -3.99 1.52", "In -3.50 2.53 1.29", "Se 3.10 1.74 2.72", "Se -3.39 4.88 2.60", "Se 0.63 4.94 2.69", "Se -1.36 -5.28 2.69", "Se -3.46 -1.75 2.69", "Se 2.68 -5.40 2.73", "Se 4.72 -1.93 2.78", "In -1.48 -0.65 -1.26"], "next_states_found": [{"higher_by_eV": {"HSE06": 0.0}, "net_spin_μB": 1, "structure": "One C lies 2.28 Å from the sheet's middle plane, with 1 C at 1.25 Å and 2 In at 2.24 and 2.50 Å. One C lies 2.42 Å from the sheet's middle plane, with 1 C at 1.25 Å and 2 In at 2.21 and 2.35 Å. A site of Se is empty, and around it In–In is 3.73, 4.39 and 4.79 Å, against 4.04 Å in the perfect sheet. A site of Se is empty, and around it In–In is 2.88, 3.88 and 4.27 Å, against 4.04 Å in the perfect sheet. The two sites are 4.03 Å apart, in one plane of atoms. Of the host's atoms, these have drawn together: In–In from 4.04 to 2.88 Å. The C and the other C are 1.26 Å apart."}]}], "lowest_neutral_shapes_of_the_search": [{"method": "r²SCAN+rVV10, roughly, in the small cell", "above_the_lowest_eV": 0.0, "net_spin_μB": 0, "structure": "One C lies 2.21 Å from the sheet's middle plane, with 1 C at 1.27 Å and 2 In at 2.25 and 2.40 Å. One C lies 2.36 Å from the sheet's middle plane, with 1 C at 1.27 Å and 2 In at 2.23 and 2.37 Å. A site of Se is empty, and around it In–In is 4.36, 4.52 and 5.27 Å, against 4.01 Å in the perfect sheet. A site of Se is empty, and around it In–In is 2.87, 3.91 and 4.01 Å, against 4.01 Å in the perfect sheet. The two sites are 4.01 Å apart, in one plane of atoms. Of the host's atoms, these have drawn together: In–In from 4.01 to 2.87 Å. The C and the other C are 1.27 Å apart."}, {"method": "r²SCAN+rVV10, roughly, in the small cell", "above_the_lowest_eV": 2.14, "net_spin_μB": 0, "structure": "One C lies 0.81 Å inwards and 0.05 Å sideways from a site of Se, with 3 In at 2.18 Å. One C lies 0.81 Å inwards and 0.05 Å sideways from a site of Se, with 3 In at 2.18 Å. The two sites are 4.01 Å apart, in one plane of atoms. The C and the other C are 3.91 Å apart."}], "run_times": ["r²SCAN+rVV10 single point in our DFT code (36 atoms): 12 s on 4 vCPUs (AMD EPYC).", "r²SCAN+rVV10 rough relaxations of the search, up to eight in turn, in our DFT code, 13 runs (36 atoms): 110 to 1,232 s each on 4 vCPUs (AMD EPYC 9755).", "relaxations with a learned potential, and not DFT (36 atoms): 9 s on one shared H100.", "r²SCAN+rVV10 single point in our DFT code, 7 runs (144 atoms): 79 to 410 s each on 16 vCPUs (AMD EPYC, AMD EPYC 9755).", "r²SCAN+rVV10 relaxation in our DFT code, 10 runs (144 atoms): 326 to 1,375 s each on 16 vCPUs (AMD EPYC 9755).", "HSE06 single point in our DFT code (144 atoms): 15 s on one H200.", "HSE06 relaxation in our DFT code, 18 runs (144 atoms): 18 to 47 s each on one H100.", "HSE06 search for a lower electronic state in our DFT code, 6 runs (144 atoms): 51 to 61 s each on one H100.", "r²SCAN+rVV10 search for a lower electronic state in our DFT code, 4 runs (144 atoms): 628 to 1,038 s each on 16 vCPUs (AMD EPYC 9755).", "screened hybrid single point in our DFT code (144 atoms): 53 s on one H200.", "screened hybrid single point with a search for a lower electronic state in our DFT code, 5 runs (144 atoms): 78 to 180 s each on one H100.", "rev-vdW-DF2 single point in our DFT code (144 atoms): 48 s on 16 vCPUs (AMD EPYC).", "rev-vdW-DF2 relaxation with a search for a lower electronic state in our DFT code, 5 runs (144 atoms): 335 to 1,702 s each on 16 vCPUs (AMD EPYC 9755).", "r²SCAN+rVV10 spin–orbit single point in our DFT code (144 atoms): 18 s on one H200.", "r²SCAN+rVV10 spin–orbit single point with a search for a lower electronic state in our DFT code, 5 runs (144 atoms): 18 to 59 s each on one H100.", "r²SCAN+rVV10 search for a lower electronic state in our DFT code, in which at least one calculation stopped for want of memory (144 atoms): 434 s on 16 vCPUs (AMD EPYC 9755).", "r²SCAN+rVV10 search for a lower electronic state in our DFT code (144 atoms): 17 s on one H100."]}